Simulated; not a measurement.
{"formula": "HoPdAs", "space_group": "Pnma", "property": "surface energy and work function", "of": {"face": "(2 1 0)", "termination": "As, with Ho at 0.15 Å beneath it as cut"}, "method": {"name": "r²SCAN on a slab", "program": "our DFT code", "known_error": "In our r²SCAN tests, work functions were 0.2 eV too low on average and up to 0.7 (37 faces of 16 crystals), and five elements' mean surface energies within 21% of measurement; compounds' are untested."}, "notes": ["The surface stress is rough: in our test on one face of a metal, it went from 0.8 to 1.9 N/m with the mesh and the thickness.", "The slab is bare and stoichiometric. A learned potential (PET-OMat) chose its cut and starting positions, from which r²SCAN relaxed it. A reconstruction may have been missed, and no other thickness was tried.", "The remaining notes are on the crystal's structure and ground state.", "Ho is calculated as trivalent, with its 4f electrons held in the core, so their moment and levels are left out. Its PAW file is pslibrary's, regenerated with an added f projector that was set by agreement with VASP."], "caution": "Some of these results are doubtful; see the notes after them.", "values": {"surface_energy_J_per_m2": 0.96, "work_function_eV": null, "tensile_surface_stress_averaged_over_directions_N_per_m": 1.1, "outer_atoms_move_out_from_slab_middle_A": {"As": 0.05}}, "structure": {"cell": {"a": 7.023, "b": 4.091, "c": 7.889}, "sites": [["Ho", "4c", 0.0325, 0.25, 0.1928], ["Pd", "4c", 0.1417, 0.25, 0.5632], ["As", "4c", 0.2456, 0.25, 0.8799]], "relaxed_in": "r²SCAN", "starting_structure": "a calculated one from the Materials Project", "slab": {"atoms": 48, "thickness_A": 10.7, "surface_cell": {"a": 7.89, "b": 10.78, "gamma": 90.0}}}, "ground_state": {"method": "r²SCAN", "program": "our DFT code", "energy_above_hull_meV_per_atom": 0, "magnetic_order_without_4f_moments": "none"}, "notes_on_the_results": {"notes": ["The crystal has next to no gap, but the slab has one of 0.49 eV, and its Fermi level is taken at the middle of that. So its levels are unreliable, and aren't given as values.", "The cut breaks 14.1 Ho–Pd (3.06 to 3.41 Å), 9.4 Ho–As (2.89 to 2.96 Å), 9.4 Pd–As (2.63 to 2.82 Å), 7.1 Ho–Ho (3.63 to 3.69 Å) and 2.4 Pd–Pd (3.02 Å) bonds per nm², for the two new faces together.", "The remaining notes are on the crystal's structure and ground state.", "Learned potentials relaxed some other structures of this formula and put them higher, and DFT didn't calculate them, so one may still be lower.", "The ground state's bands, in r²SCAN, touch or overlap only slightly, and that functional can close a real gap."]}, "run_times": {"this_property": ["The learned potential PET-OMat, first guess at the structure, which DFT may not use (12 atoms): 14 s on 4 vCPUs (Intel Xeon).", "The learned potential PET-OMat, screening and relaxations of candidate slabs, 3 runs (at most 112 atoms): from 47 s (1 face) to 2.7 min (13 faces) on 16 vCPUs (AMD EPYC), summing to 4.4 min.", "Our DFT code, r²SCAN relaxation in a fixed cell (48 atoms, 20 k-points, cell with vacuum, 6 steps): 3.0 min on 16 vCPUs (AMD EPYC).", "Our DFT code, r²SCAN single point (48 atoms, 42 k-points, cell with vacuum): 5 s on one H100 GPU.", "Our DFT code, r²SCAN single point (12 atoms, 1,050 k-points): 96 s on 4 vCPUs (Intel Xeon 6975P-C).", "Our DFT code, r²SCAN single point with band energies (48 atoms, 42 k-points, bands at 14 k-points, cell with vacuum): 2.2 min on 16 vCPUs (Intel Xeon).", "Our DFT code, r²SCAN relaxation in a fixed cell, 2 runs (24 atoms, cell with vacuum): 77 s (54 k-points, 4 steps) and 77 s (45 k-points, 5 steps) on 16 vCPUs (Intel Xeon).", "Our DFT code, r²SCAN single point, 4 runs: from 17 s (12 atoms, 1,008 k-points) to 97 s (24 atoms, 98 k-points, cell with vacuum) on 16 vCPUs, summing to 2.9 min.", "Together these used 4.1 vCPU-hours and 5 s of an H100.", "These runs were for 3 cuts of its faces together."]}}